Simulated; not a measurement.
{"series": "decomposition of an adsorbed fragment, as the crystal changes (reaction: PH₂* → PH* + H*; face: (001)-2×1; cover of the other sites: none; site: the two atoms of one dimer; other atom's group: H; strain: strained by −1.5% in its plane)", "what_changes": "the crystal", "about": "These values are gathered from the members' own records, and the series may have further members that aren't given here. A pair of members is compared in the methods that have both. The methods disagree on it if two put it in opposite orders, each by more than any stated margin, and it's otherwise too close to tell if one is within that margin. Signs are counted likewise. A percentage is null where the mean size is within the margin. Agreement between methods doesn't show that they're right.", "quantities": [{"quantity": "the reaction energy, in eV", "methods_and_checks": ["Plane-wave PAW DFT on slabs in the DFT code, with no zero-point terms. A learned potential proposed the structures, r²SCAN+rVV10 converged them, and any other method is a single point on those. This sort of step missed our check against measurements. Against a barrier that we estimated from the measured lifetime of SiH₃ on Si(001) and an assumed prefactor, with zero-point terms added and the lowest of our mechanisms, r²SCAN+rVV10 was 0.34 eV too low (36% of its size). On the same structures the error was 0.34 eV (37%) in HSE06-D3(BJ), 0.53 eV (56%) in rev-vdW-DF2, 0.40 eV (43%) in RPBE. RPBE has no dispersion term, so can put a state that dispersion binds, as it does a large adsorbed molecule, far too high. The methods' agreement is therefore also counted without it."], "members": [{"member": "Ge, at the two atoms of one dimer (Ge–PH₂ and Ge–H)", "note": "Its own record lists a doubt.", "r²SCAN+rVV10": -0.03, "HSE06-D3(BJ)": 0.07, "rev-vdW-DF2": 0.09, "RPBE": 0.15}, {"member": "Si, at the two atoms of one dimer (Si–PH₂ and Si–H)", "note": "Its own record lists a doubt. In one of its states a bare dimer is flat, and the methods disagree on what that costs.", "r²SCAN+rVV10": -0.69, "HSE06-D3(BJ)": -0.6, "rev-vdW-DF2": -0.59, "RPBE": -0.53}], "agreement": {"margin": 0.03, "all methods but RPBE": {"on_each_member's_sign": {"agree": 1, "disagree": 0, "too_close_to_tell": 1}, "on_each_pair's_order": {"agree": 1, "disagree": 0}}, "all methods": {"on_each_member's_sign": {"agree": 1, "disagree": 0, "too_close_to_tell": 1}, "on_each_pair's_order": {"agree": 1, "disagree": 0}}, "HSE06-D3(BJ) against r²SCAN+rVV10": {"on_each_member's_sign": {"agree": 1, "disagree": 0, "too_close_to_tell": 1}, "on_each_pair's_order": {"agree": 1, "disagree": 0}, "mean_difference": 0.095, "mean_absolute_difference_as_percent_of_the_mean_size": 26.4, "mean_absolute_difference_in_changes_between_members_as_percent_of_their_mean_size": 1.5}, "rev-vdW-DF2 against r²SCAN+rVV10": {"on_each_member's_sign": {"agree": 1, "disagree": 0, "too_close_to_tell": 1}, "on_each_pair's_order": {"agree": 1, "disagree": 0}, "mean_difference": 0.11, "mean_absolute_difference_as_percent_of_the_mean_size": 30.6, "mean_absolute_difference_in_changes_between_members_as_percent_of_their_mean_size": 3.0}, "RPBE against r²SCAN+rVV10": {"on_each_member's_sign": {"agree": 1, "disagree": 0, "too_close_to_tell": 1}, "on_each_pair's_order": {"agree": 1, "disagree": 0}, "mean_difference": 0.17, "mean_absolute_difference_as_percent_of_the_mean_size": 47.2, "mean_absolute_difference_in_changes_between_members_as_percent_of_their_mean_size": 3.0}}}]}